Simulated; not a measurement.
{"formula": "MgAgZn", "space_group": "Imma", "property": "orbital make-up of the electronic states", "method": {"name": "r²SCAN, with Löwdin's projections of the states", "program": "our DFT code", "known_error": "In our tests on 61 crystals, our DFT code and VASP agreed within 0.05 eV on a centre and 1 point on a share nine times in ten, but another choice of orbitals often changes a share by 10 to 60% of itself, and typically moves a centre by 0.1 eV, or by 0.3 for an early metal's d and 0.7 for a metal's p."}, "notes": ["Our DFT code projects the states on free atoms' orbitals, made orthogonal by Löwdin's method, and our own script averages over energy, so counts and shares are approximate.", "A shell's centre is the mean energy of the middle 80% of its filled states, over all its element's atoms, and its marks are the means around their 10% and 90% points. Its count includes its share of the bonds, so a formally empty shell has one too.", "In our tests against measurement (in arXiv:1505.05245 and arXiv:2007.11150), r²SCAN put the d states of Zn and Cd 1.6 to 3.2 eV too high.", "Energies are from the Fermi level, and states are counted down to −12 eV, or −17 for Zn 3d. A shell may have gaps between its marks, so its centre is a mean and needn't be a level. Weight in a distant band can pull a mark far out, and the centre too.", "Densities of states are of both spins, and are converged to about 5%, except beside narrow peaks and in dips. Those at the Fermi level are averaged over about 0.1 eV, so beside a steep edge they take in its tail."], "caution": "Some of these results are doubtful; see the notes after them.", "values": {"filled_shells": {"Ag 4d": {"electrons_per_atom": 9.9, "centre_eV": -5.38, "lower_mark_eV": -6.6, "upper_mark_eV": -4.4}, "Zn 3d": {"electrons_per_atom": 10.0, "centre_eV": -7.63, "lower_mark_eV": -8.0, "upper_mark_eV": -6.9}}, "states_at_the_fermi_level_per_eV_per_atom": 0.25, "mean_states_per_eV_per_atom_in_ranges_from_the_fermi_level": {"−1.5 to 0 eV": 0.33, "−0.3 to 0 eV": 0.33, "0 to 0.3 eV": 0.19, "0 to 1.5 eV": 0.22}, "shares_at_the_fermi_level_percent": {"Ag 4d": 4, "Zn 3d": 1, "the rest": 96}, "states_at_the_fermi_level_per_eV_per_atom_of_its_element": {"Ag 4d": 0.028, "Zn 3d": 0.004}}, "structure": {"cell": {"a": 5.142, "b": 5.462, "c": 7.43}, "sites": [["Mg", "4e", 0, 0.25, 0.6227], ["Ag", "4a", 0, 0, 0], ["Zn", "4c", 0.25, 0.25, 0.25]], "relaxed_in": "r²SCAN", "starting_structure": "a calculated one from the Alexandria database"}, "ground_state": {"method": "r²SCAN", "program": "our DFT code", "energy_above_hull_meV_per_atom": 0, "magnetic_order": "none"}, "notes_on_the_results": {"notes": ["Within 1.5 eV of the Fermi level the density of states, per eV and atom and averaged over about 0.1 eV, is highest (0.37) at −0.85 eV. Within 1.5 eV of the Fermi level it is lowest (0.17) at +0.25 eV.", "The rest of the states lies in shells that aren't named, such as most elements' outer s, or in no orbital, as between the atoms. At the Fermi level it is so large that the named shells are a poor description. Most metals' empty p shells aren't projected on, so their neighbours' counts and shares take in part of that weight.", "The remaining notes are on the crystal's structure and ground state.", "Learned potentials relaxed some other structures of this formula and put them higher, and DFT didn't calculate them, so one may still be lower."]}, "run_times": {"this_property": ["Our DFT code, r²SCAN single point with density of states (6 atoms, 9×9×9 k-mesh, 16×16×16 k-mesh for the density of states): 19 s on 16 vCPUs (AMD EPYC)."]}}